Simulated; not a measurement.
{"material": "amorphous SiO₂/largely crystalline HfO₂ with an oxide layer of 50% Dy and 50% Sm", "family": "dipole layers between amorphous silica and largely crystalline hafnia", "design": {"dopant": "Dy", "codopant": "Sm", "share": 50}, "added_cations_1e14_per_cm2": {"Dy": 3.63, "Sm": 3.63}, "method": "Learned potentials made this structure. NEP89 quenched the two films, and PET-MAD relaxed them, and then, with every mass set to 25 u, melted the middle of the stack at 5000 K, held it at 3200 K for 4.5 ps, cooled it to 1400 K in 9 ps and then to 100 K, and relaxed it. r²SCAN in our DFT code at 500 eV (PAW, Γ point, dipole correction) then relaxed it for up to 12 steps, towards 0.12 eV/Å. Atoms tagged 0 stayed where the potentials put them, and those tagged 2 moved as one body. The undoped stacks' and crystalline oxides' values were calculated beforehand in our DFT code, with the same PAW files. A threshold shift is the vacuum step of a blank, which is the same stack with a layer of HfO₂, less this stack's. The learned potential is poor for open 4f shells, so it melted Y in place of Dy, and only the DFT relaxation tells the two apart. There Dy is trivalent, with its 4f electrons held in the core, so their levels are left out of the gap. The learned potential is poor for open 4f shells, so it melted Y in place of Sm, and only the DFT relaxation tells the two apart. There Sm is trivalent, with its 4f electrons held in the core, so their levels are left out of the gap.", "check_against_measurements": "This method missed its check: for six elements, differences between mean shifts were 0.32 V off, where 0.25 was allowed and predicting no change gives 0.44. That supports a large change's direction, and not its size. The other quantities are unchecked. Measured with Dy alone, in other stacks: about −0.25 V from a 1 nm cap, of which an unknown share reached the interface (Van Elshocht et al., Journal of Vacuum Science and Technology B 27, 209, 2009). No measured shift was compared for Sm.", "limits": "There is no silicon channel, gate metal or fixed charge, and the layer was put at the interface by hand. The potentials have no explicit long-range electrostatics. PET-MAD's energies favour large dipoles more than r²SCAN's do, so it probably exaggerates differences between layers. The slab's free faces can set its gap. The melt's height is fixed by an assumed volume for each oxide, which the added thickness mostly repeats.", "note": "This is one small glass. Its step scatters from glass to glass by 0.6 to 1.2 V, depending on the layer, so only the mean of many is a prediction. A state's shares are as our DFT code divides it among the atoms, and another division would give other shares.", "caution": "Some of these results are doubtful; see the notes after them.", "zero_of_the_shifts": "The blank only adds HfO₂ to HfO₂, which should shift nothing, yet its vacuum step lies 0.26 ± 0.05 V from that of the stack with no layer, for an unknown cause. So the zero of these shifts is unsure by about that much, and those from the blank were mostly more negative than the measured ones.", "threshold_shift_of_all_cells_V": {"mean": -0.524, "standard_error": 0.077, "cells": 128, "mean_from_the_stack_with_no_layer": -0.259}, "r2SCAN": {"vacuum_step_hafnia_less_silica_eV": -1.569, "slab_gap_eV": 3.778, "highest_filled_state_shares": {"O": 0.95, "Si": 0.0, "Hf": 0.03, "Sm": 0.01, "Dy": 0.01}, "lowest_empty_state_shares": {"O": 0.45, "Si": 0.0, "Hf": 0.49, "Sm": 0.04, "Dy": 0.01}, "threshold_shift_V": -0.024, "largest_force_left_eV_per_angstrom": 0.35, "dopants": {"Dy": {"effective_coordination_number": 5.56, "oxygen_bond_angstrom": 2.286, "share_of_its_oxygens_on_Si": 0.54, "share_of_its_oxygens_on_Hf": 0.62}, "Sm": {"effective_coordination_number": 5.32, "oxygen_bond_angstrom": 2.32, "share_of_its_oxygens_on_Si": 0.55, "share_of_its_oxygens_on_Hf": 0.5}}, "Si_O_Si_bridges": 39, "oxygens_on_one_Si": 18, "O_O_bonds": 0}, "structure_from_the_learned_potentials": {"cell_angstrom": [10.5, 10.5, 29.0], "elements": "O O O Si O O Si O O Si Si Si O O Si Si O Si O Si O Si Si Si O O Si O Si O O O Si Si O O Si O O Si O O Si O O O O O O O O O O Si O Si Si O O Si O O O O O O O O Si O O O O O O O Hf Hf Hf Hf Hf Hf O Hf O Hf O O O O Hf O Hf O O O Hf O O Hf O O O O O O Hf Hf O O O O Hf Hf O O O O O O O O O O Hf O O O O O Hf Hf Hf Hf O Hf O Hf O O O O O Hf O Sm Dy O Sm O Sm Dy O O O Dy O Dy O O Sm O O O", "tags": "10010000100000111011110111110010001010000100001011110011000110000111010121122221211111121222112222112211111121212121211121222121221122221212122111111111111111111111", "positions_angstrom": [[0.621, 7.822, 14.988], [1.394, 6.51, 7.307], [8.62, 4.161, 5.05], [1.533, 6.778, 10.846], [8.257, 10.079, 8.589], [5.277, 7.773, 5.521], [3.845, 8.242, 6.089], [9.301, 0.424, 6.488], [4.736, 8.501, 9.88], [4.896, 7.31, 8.8], [1.675, 0.043, 8.675], [8.517, 4.153, 8.178], [9.757, 8.275, 7.221], [2.667, 0.768, 7.638], [8.068, 10.161, 10.192], [5.848, 0.127, 11.99], [2.124, 2.206, 12.744], [6.628, 7.547, 6.375], [4.568, 5.853, 9.452], [3.543, 9.246, 10.703], [4.007, 3.094, 9.857], [8.259, 7.674, 11.838], [4.367, 3.67, 6.092], [5.94, 7.185, 15.688], [8.748, 0.82, 11.153], [2.279, 5.344, 10.528], [8.979, 5.057, 12.61], [9.947, 3.835, 12.201], [2.022, 5.938, 5.924], [6.277, 7.185, 7.942], [8.693, 8.761, 10.744], [3.202, 4.806, 5.958], [3.911, 0.792, 6.628], [8.727, 9.536, 7.139], [6.492, 2.308, 9.396], [3.847, 7.892, 7.693], [10.47, 7.175, 13.654], [3.892, 2.138, 5.67], [4.679, 3.568, 7.682], [0.535, 7.675, 8.028], [0.061, 2.708, 6.218], [7.487, 4.467, 12.693], [7.195, 4.681, 5.72], [7.486, 8.92, 6.307], [1.434, 8.998, 8.271], [0.747, 5.16, 5.208], [9.042, 6.291, 11.578], [3.81, 9.864, 5.847], [0.488, 7.11, 9.617], [6.717, 10.138, 13.263], [6.728, 7.437, 12.081], [4.308, 10.018, 11.937], [7.202, 4.192, 7.258], [10.064, 4.243, 5.869], [1.807, 3.825, 15.108], [3.806, 4.672, 10.331], [5.148, 2.332, 8.61], [7.341, 6.294, 5.659], [0.371, 0.977, 8.474], [1.201, 4.215, 16.573], [2.56, 10.4, 10.047], [2.702, 7.331, 5.335], [9.688, 4.899, 7.321], [8.979, 2.593, 8.294], [5.714, 4.137, 5.242], [2.584, 8.001, 11.088], [4.404, 4.639, 11.859], [8.255, 4.569, 9.678], [9.943, 1.676, 7.343], [1.677, 3.247, 17.804], [5.21, 1.019, 7.624], [0.936, 6.76, 12.409], [9.967, 0.734, 23.95], [10.102, 9.436, 20.264], [9.673, 5.726, 14.023], [1.218, 3.128, 21.934], [2.971, 4.545, 22.416], [1.218, 1.882, 23.522], [8.224, 7.127, 23.526], [8.425, 7.951, 19.59], [6.47, 4.546, 22.415], [8.088, 3.38, 19.707], [4.454, 7.046, 15.027], [6.93, 0.426, 18.759], [10.044, 6.823, 20.014], [0.721, 3.085, 13.597], [3.169, 9.746, 16.361], [8.229, 8.376, 21.943], [7.618, 3.25, 15.916], [1.22, 5.655, 22.135], [9.971, 9.791, 22.428], [1.222, 8.377, 21.942], [1.463, 3.305, 19.763], [8.861, 7.256, 17.613], [9.974, 8.423, 23.905], [2.969, 8.425, 23.898], [8.219, 1.88, 23.52], [2.968, 3.178, 23.891], [7.716, 4.801, 18.419], [5.672, 3.068, 16.11], [9.968, 3.176, 23.896], [4.719, 0.407, 22.132], [8.324, 9.587, 18.39], [6.221, 1.229, 17.049], [6.487, 9.657, 20.336], [7.14, 6.618, 14.758], [4.784, 8.578, 19.735], [5.726, 5.641, 18.73], [4.721, 5.659, 22.127], [5.855, 1.757, 12.095], [6.467, 3.176, 23.886], [3.047, 4.365, 20.265], [2.968, 9.793, 22.425], [5.049, 10.33, 16.168], [2.974, 5.982, 23.944], [6.527, 7.197, 19.704], [8.222, 0.403, 22.136], [2.863, 1.77, 19.657], [9.939, 1.804, 14.338], [4.156, 7.039, 18.591], [2.969, 0.737, 23.947], [6.165, 8.71, 16.146], [1.217, 0.405, 22.137], [4.717, 3.133, 21.932], [6.469, 9.794, 22.424], [4.93, 10.07, 18.335], [6.471, 5.983, 23.943], [4.938, 3.705, 18.027], [8.225, 3.128, 21.934], [8.222, 5.656, 22.132], [9.246, 1.853, 16.387], [4.611, 2.854, 19.869], [4.718, 1.883, 23.516], [4.722, 7.129, 23.522], [9.97, 5.981, 23.948], [9.971, 4.542, 22.42], [6.396, 1.933, 19.975], [1.221, 7.128, 23.527], [8.481, 1.918, 18.397], [6.472, 8.425, 23.896], [2.885, 9.294, 20.168], [4.72, 8.381, 21.94], [6.467, 0.736, 23.945], [0.981, 8.111, 19.92], [5.111, 4.118, 14.547], [7.745, 2.886, 10.923], [8.766, 0.031, 13.453], [6.504, 10.214, 10.563], [9.761, 9.073, 16.77], [10.033, 3.874, 20.162], [2.173, 0.157, 18.082], [4.187, 2.687, 13.104], [1.536, 5.734, 16.936], [4.699, 1.54, 15.08], [0.265, 0.69, 17.174], [8.407, 5.451, 16.383], [6.119, 6.027, 16.846], [2.578, 7.473, 16.33], [1.247, 8.602, 17.953], [9.257, 8.252, 13.18], [5.72, 5.832, 13.151], [6.194, 4.389, 20.336], [8.607, 0.063, 15.632], [10.092, 3.858, 16.451]]}, "structure_after_r2SCAN": {"cell_angstrom": [10.5, 10.5, 29.0], "elements": "O O O Si O O Si O O Si Si Si O O Si Si O Si O Si O Si Si Si O O Si O Si O O O Si Si O O Si O O Si O O Si O O O O O O O O O O Si O Si Si O O Si O O O O O O O O Si O O O O O O O Hf Hf Hf Hf Hf Hf O Hf O Hf O O O O Hf O Hf O O O Hf O O Hf O O O O O O Hf Hf O O O O Hf Hf O O O O O O O O O O Hf O O O O O Hf Hf Hf Hf O Hf O Hf O O O O O Hf O Sm Dy O Sm O Sm Dy O O O Dy O Dy O O Sm O O O", "tags": "10010000100000111011110111110010001010000100001011110011000110000111010121122221211111121222112222112211111121212121211121222121221122221212122111111111111111111111", "positions_angstrom": [[0.994, 7.552, 14.771], [1.394, 6.51, 7.307], [8.62, 4.161, 5.05], [1.604, 6.656, 10.668], [8.257, 10.079, 8.589], [5.277, 7.773, 5.521], [3.845, 8.242, 6.089], [9.301, 0.424, 6.488], [4.814, 8.553, 9.837], [4.896, 7.31, 8.8], [1.675, 0.043, 8.675], [8.517, 4.153, 8.178], [9.757, 8.275, 7.221], [2.667, 0.768, 7.638], [8.172, 10.033, 10.193], [5.77, 0.01, 12.092], [2.132, 1.931, 12.309], [6.628, 7.547, 6.375], [4.635, 5.855, 9.491], [3.541, 9.202, 10.626], [4.054, 3.024, 9.821], [8.512, 7.499, 11.703], [4.367, 3.67, 6.092], [6.365, 6.937, 15.581], [8.901, 0.674, 11.1], [2.292, 5.234, 10.259], [9.202, 4.89, 12.497], [10.111, 3.651, 12.027], [2.022, 5.938, 5.924], [6.277, 7.185, 7.942], [8.89, 8.64, 10.635], [3.202, 4.806, 5.958], [3.911, 0.792, 6.628], [8.727, 9.536, 7.139], [6.49, 2.195, 9.389], [3.847, 7.892, 7.693], [10.741, 6.959, 13.5], [3.892, 2.138, 5.67], [4.679, 3.568, 7.682], [0.535, 7.675, 8.028], [0.061, 2.708, 6.218], [7.71, 4.341, 12.661], [7.195, 4.681, 5.72], [7.486, 8.92, 6.307], [1.434, 8.998, 8.271], [0.747, 5.16, 5.208], [9.246, 6.11, 11.447], [3.81, 9.864, 5.847], [0.467, 7.059, 9.568], [6.374, 9.942, 13.536], [6.987, 7.415, 12.024], [4.258, 9.913, 11.918], [7.202, 4.192, 7.258], [10.064, 4.243, 5.869], [2.23, 3.272, 14.66], [3.827, 4.607, 10.257], [5.148, 2.332, 8.61], [7.341, 6.294, 5.659], [0.371, 0.977, 8.474], [1.573, 3.749, 16.094], [2.564, 10.378, 10.038], [2.702, 7.331, 5.335], [9.688, 4.899, 7.321], [8.979, 2.593, 8.294], [5.714, 4.137, 5.242], [2.642, 7.891, 10.882], [4.309, 4.566, 11.816], [8.233, 4.559, 9.672], [9.943, 1.676, 7.343], [1.96, 2.831, 17.395], [5.21, 1.019, 7.624], [1.146, 6.538, 12.241], [10.245, 0.215, 23.574], [10.384, 9.011, 19.903], [9.939, 5.531, 13.872], [1.496, 2.608, 21.558], [3.249, 4.025, 22.039], [1.496, 1.363, 23.146], [8.502, 6.607, 23.149], [8.704, 7.513, 19.242], [6.748, 4.026, 22.038], [8.346, 2.865, 19.329], [4.907, 6.886, 14.818], [7.116, -0.095, 18.282], [10.385, 6.416, 19.619], [0.779, 2.66, 13.334], [3.598, 9.317, 15.789], [8.507, 7.857, 21.566], [7.872, 2.877, 15.58], [1.498, 5.136, 21.758], [10.249, 9.271, 22.052], [1.5, 7.857, 21.566], [1.745, 2.86, 19.378], [9.138, 6.792, 17.312], [10.252, 7.904, 23.528], [3.247, 7.906, 23.522], [8.497, 1.36, 23.144], [3.246, 2.658, 23.514], [7.981, 4.304, 18.072], [5.903, 2.729, 15.826], [10.246, 2.656, 23.519], [4.997, -0.113, 21.755], [8.614, 9.147, 18.09], [6.437, 0.79, 16.571], [6.763, 9.178, 19.948], [7.556, 6.458, 14.606], [5.042, 8.17, 19.342], [5.978, 5.191, 18.412], [4.999, 5.14, 21.751], [5.871, 1.616, 12.173], [6.745, 2.657, 23.51], [3.329, 3.902, 19.892], [3.246, 9.274, 22.048], [5.427, 9.986, 15.422], [3.252, 5.463, 23.567], [6.797, 6.728, 19.346], [8.5, -0.116, 21.76], [3.113, 1.341, 19.306], [9.994, 1.294, 13.914], [4.413, 6.627, 18.161], [3.247, 0.217, 23.57], [6.553, 8.4, 16.199], [1.495, -0.115, 21.761], [4.995, 2.613, 21.555], [6.747, 9.274, 22.047], [5.088, 9.716, 18.041], [6.749, 5.463, 23.566], [5.17, 3.274, 17.702], [8.503, 2.608, 21.558], [8.5, 5.136, 21.755], [9.452, 1.462, 16.035], [4.898, 2.344, 19.511], [4.996, 1.363, 23.14], [5.0, 6.61, 23.145], [10.248, 5.461, 23.571], [10.249, 4.023, 22.043], [6.666, 1.416, 19.535], [1.499, 6.608, 23.15], [8.72, 1.44, 17.985], [6.75, 7.905, 23.519], [3.173, 8.824, 19.867], [4.998, 7.862, 21.563], [6.745, 0.217, 23.568], [1.288, 7.746, 19.533], [5.31, 3.92, 14.389], [7.848, 2.744, 10.903], [8.666, -0.312, 13.259], [6.696, 10.014, 10.86], [10.053, 8.657, 16.386], [10.294, 3.366, 19.78], [2.6, -0.142, 17.512], [4.078, 2.611, 13.058], [1.879, 5.28, 16.394], [4.694, 1.368, 14.869], [0.539, 0.333, 16.67], [8.702, 5.037, 16.063], [6.443, 5.608, 16.556], [2.986, 7.097, 16.089], [1.639, 8.254, 17.57], [9.527, 8.057, 13.048], [5.869, 5.708, 13.003], [6.459, 3.877, 19.972], [8.695, -0.31, 15.378], [10.47, 3.385, 15.82]]}, "notes_on_the_results": {"known_limit": "Where our DFT code holds a lanthanide's 4f shell in the core, it uses pslibrary's PAW files with an added f projector. That projector was set by agreement with VASP, so a repeat in VASP isn't wholly independent. "}, "run_times": ["melt and quench of 2 cells with the learned potential PET-MAD, 64 runs (164 atoms): 3,714 to 6,602 s each on 4 vCPUs (AMD EPYC).", "r²SCAN relaxation in our DFT code, 128 runs (164 atoms): 125 to 1,239 s each on 16 vCPUs (AMD EPYC, Intel Xeon).", "HSE06 single point in our DFT code, 4 runs (164 atoms): 522 to 854 s each on 16 vCPUs (AMD EPYC, Intel Xeon)."]}